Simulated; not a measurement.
{"formula": "Mn5Co", "space_group": "Cmmm", "property": "shifts of the vibrations at Γ with pressure", "method": {"name": "harmonic modes at Γ, from force constants by displacements in r²SCAN, in cells with 2% less and more volume, with the shape and atoms relaxed, in the same magnetic order", "program": "The DFT code, with our own scripts for the modes and their slopes", "known_error": "In our only test on a metal, Sb, the slope was nearly twice the measured one, while in 14 insulators without moments, half of 62 measured slopes, all under 10 cm⁻¹ per GPa, were met within 0.4."}, "notes": ["A Grüneisen parameter is −d ln ν/d ln V, and a slope is that times the frequency over the bulk modulus, both at zero pressure and 0 K.", "In our tests, two codes' Grüneisen parameters differed by up to 0.15 for lines above 170 cm⁻¹, and mostly by up to 0.4 for those from 90 to 150, and none under 90 was compared. For a line near 90 cm⁻¹ that pressure softens fast, they were −5.9 and −4.4.", "In our tests on 20 non-magnetic metals in r²SCAN, 1.5 times the k-points along each axis changed the highest line's Grüneisen parameter by 3% or less in 18, and by 10 and 14% in the other two.", "The k-points can move a metal's low modes far: in our tests a denser mesh raised one by half in one metal, and made a large imaginary one real in another.", "The remaining notes are on the crystal's structure and ground state.", "r²SCAN puts the magnetic metals Cr, Fe and Co too low in energy beside many of their compounds, so one that has been made can seem unstable, most of all where that element is among its competing phases.", "r²SCAN can give a metal moments that are too large, or that the real one lacks, and can choose the wrong order.", "r²SCAN's large moments on Mn made several metals' volumes over 5% too large in our tests."], "caution": "Some of these results are doubtful; see the notes after them.", "values": {"highest_mode_slope_cm-1_per_GPa": 4.4, "highest_mode_gruneisen_parameter": 1.66, "least_gruneisen_parameter_of_modes_from_50_cm-1": 0.8, "modes": [{"frequency_cm-1": 112, "symmetry": "B3u", "allowed_in": "infrared", "gruneisen_parameter": 0.8, "slope_cm-1_per_GPa": 1.0, "kinetic_energy_and_motion": "Mn 89%"}, {"frequency_cm-1": 153, "symmetry": "B1u", "allowed_in": "infrared", "gruneisen_parameter": 1.2, "slope_cm-1_per_GPa": 1.9, "kinetic_energy_and_motion": "Mn 82%, Co 18%"}, {"frequency_cm-1": 174, "symmetry": "B3g", "allowed_in": "Raman", "gruneisen_parameter": 1.09, "slope_cm-1_per_GPa": 2.0, "kinetic_energy_and_motion": "Mn 100%"}, {"frequency_cm-1": 177, "symmetry": "B2u", "allowed_in": "infrared", "gruneisen_parameter": 1.08, "slope_cm-1_per_GPa": 2.0, "kinetic_energy_and_motion": "Mn 99%"}, {"frequency_cm-1": 185, "symmetry": "B2u", "allowed_in": "infrared", "gruneisen_parameter": 1.04, "slope_cm-1_per_GPa": 2.0, "kinetic_energy_and_motion": "Mn 81%, Co 19%"}, {"frequency_cm-1": 192, "symmetry": "Ag", "allowed_in": "Raman", "gruneisen_parameter": 1.23, "slope_cm-1_per_GPa": 2.5, "kinetic_energy_and_motion": "Mn 100%"}, {"frequency_cm-1": 203, "symmetry": "B1g", "allowed_in": "Raman", "gruneisen_parameter": 1.07, "slope_cm-1_per_GPa": 2.3, "kinetic_energy_and_motion": "Mn 100%"}, {"frequency_cm-1": 206, "symmetry": "B3u", "allowed_in": "infrared", "gruneisen_parameter": 1.08, "slope_cm-1_per_GPa": 2.4, "kinetic_energy_and_motion": "Co 54%, Mn 46%"}, {"frequency_cm-1": 206, "symmetry": "B3g", "allowed_in": "Raman", "gruneisen_parameter": 1.15, "slope_cm-1_per_GPa": 2.5, "kinetic_energy_and_motion": "Mn 100%"}, {"frequency_cm-1": 210, "symmetry": "B1u", "allowed_in": "infrared", "gruneisen_parameter": 1.0, "slope_cm-1_per_GPa": 2.2, "kinetic_energy_and_motion": "Mn 52%, Co 48%"}, {"frequency_cm-1": 220, "symmetry": "B2u", "allowed_in": "infrared", "gruneisen_parameter": 1.53, "slope_cm-1_per_GPa": 3.6, "kinetic_energy_and_motion": "Co 63%, Mn 37%"}, {"frequency_cm-1": 225, "symmetry": "B1g", "allowed_in": "Raman", "gruneisen_parameter": 1.51, "slope_cm-1_per_GPa": 3.6, "kinetic_energy_and_motion": "Mn 100%"}, {"frequency_cm-1": 227, "symmetry": "B3u", "allowed_in": "infrared", "gruneisen_parameter": 1.29, "slope_cm-1_per_GPa": 3.1, "kinetic_energy_and_motion": "Mn 83%, Co 17%"}, {"frequency_cm-1": 228, "symmetry": "Ag", "allowed_in": "Raman", "gruneisen_parameter": 1.31, "slope_cm-1_per_GPa": 3.2, "kinetic_energy_and_motion": "Mn 100%"}, {"frequency_cm-1": 251, "symmetry": "B1u", "allowed_in": "infrared", "gruneisen_parameter": 1.66, "slope_cm-1_per_GPa": 4.4, "kinetic_energy_and_motion": "Mn 84%, Co 16%"}], "bulk_modulus_GPa": 94, "percent_change_of_axes_for_1_percent_of_volume": {"a": 0.32, "b": 0.37, "c": 0.32}}, "structure": {"cell": {"a": 4.245, "b": 9.043, "c": 4.244}, "sites": [["Mn", "2a", 0, 0, 0], ["Mn", "4i", 0, 0.3375, 0], ["Mn", "4j", 0, 0.1666, 0.5], ["Co", "2c", 0.5, 0, 0.5]], "relaxed_in": "r²SCAN", "starting_structure": "a calculated one from the Alexandria database"}, "ground_state": {"method": "r²SCAN", "program": "dft", "energy_above_hull_meV_per_atom": 52, "magnetic_order": "antiferromagnetic"}, "notes_on_the_results": {"notes": ["If it's really a metal, free electrons largely hide the infrared lines.", "A separate calculation of its harmonic spectrum, by frozen waves, found no imaginary mode at its own wavevectors.", "The remaining notes are on the crystal's structure and ground state.", "The crystal's relaxation moved far from the starting structure."]}, "run_times": {"this_property": ["r²SCAN relaxation in a fixed cell, 8 runs (12 atoms, 512 k-points, spin-polarised): from 16 s (1 step) to 34 s (3 steps) on 16 vCPUs (AMD EPYC), summing to 3.4 min.", "r²SCAN finite-difference Γ-point phonons with their ground state, 3 runs (12 atoms, 512 k-points, spin-polarised): 12 to 30 min each on 16 vCPUs, summing to 71 min.", "Together these used 20 vCPU-hours."]}}